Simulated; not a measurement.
{"formula": "Cs3SbS4·H2O", "space_group": "P2_1/c", "property": "refractive index and optical absorption", "method": {"name": "r²SCAN+rVV10 by independent particles, moved to HSE06's gap, without excitons, local fields, phonons or spin–orbit coupling", "program": "dft", "known_error": "In our tests on 54 crystals with direct gaps over 1.2 eV, it missed the refractive index measured below the gap by 3% on average, while Abbe numbers were about a quarter too high, and absorption near the edge was often only half the measured."}, "notes": ["If p, d or f levels of Sb form a band edge, spin–orbit coupling mixes them, which can brighten a weak or forbidden transition, though not one that parity forbids, and can shrink the spread between polarisations.", "The onsets share the error of HSE06's gap. In our tests on 150 semiconductors to which it gave 1 to 4 eV, HSE06 missed the measured gap by 0.3 eV on average, and was up to about 1 eV too narrow in ionic ones.", "The remaining notes are on the crystal's structure and ground state.", "The gap in r²SCAN+rVV10 is typically 20 to 30% too narrow, by our tests."], "structure": {"cell": {"a": 9.788, "b": 9.858, "c": 15.957, "beta": 126.96}, "sites": [["Cs", "4e", 0.0763, 0.0845, 0.4259], ["Cs", "4e", 0.2161, 0.5726, 0.4586], ["Cs", "4e", 0.3987, 0.6344, 0.7952], ["Sb", "4e", 0.2503, 0.2095, 0.7767], ["O", "4e", 0.2701, 0.6533, 0.0963], ["H", "4e", 0.3128, 0.5993, 0.1596], ["H", "4e", 0.366, 0.6564, 0.0916], ["S", "4e", 0.0139, 0.6744, 0.7555], ["S", "4e", 0.2159, 0.1785, 0.1363], ["S", "4e", 0.3776, -0.0031, 0.8023], ["S", "4e", 0.4329, 0.1672, 0.4324]], "relaxed_in": "r²SCAN+rVV10", "starting_structure": "a calculated one from the Materials Project"}, "values": {"refractive_index_at_long_wavelengths": 1.93, "electronic_permittivity": 3.72, "refractive_index_at_589_nm": 2.0, "refractive_index_at_589_nm_by_polarisation": {"at 55° from c": 1.99, "along b": 1.99, "at 18° from a": 2.01}, "birefringence_at_long_wavelengths": 0.021, "birefringence_at_589_nm": 0.024, "abbe_number": 18, "onset_of_direct_absorption_at_1_per_μm_eV": 3.55, "onset_above_band_gap_eV": 0.1, "onset_of_direct_absorption_at_10_per_μm_eV": 3.85, "direct_absorption_at_589_nm_per_μm": 0, "efficiency_of_an_ideal_solar_cell_0.5_μm_thick_by_direct_absorption_percent": 1.1}, "ground_state": {"method": "r²SCAN+rVV10", "program": "dft", "energy_above_hull_meV_per_atom": 0, "magnetic_order": "none"}, "notes_on_the_results": {"notes": ["Every transition is moved up by 0.73 eV, which makes the least direct gap 3.46 eV, as in HSE06. That is also its band gap, to within 0.02 eV.", "The transition across r²SCAN+rVV10's least direct gap, at Γ, is weak: its Kane energy 2|p|²/m is 0.39 eV, as a mean over polarisations. That is summed over the 3 transitions within about 0.03 eV of the lowest. The first transition at that point whose mean Kane energy is 1 eV or more lies 0.55 eV higher.", "Some polarisation reaches 1 per μm at 3.49 eV, and at 3.66 eV all of them do, a spread of 0.17 eV. The first polarisation lies at 15° from a and the last nearly perpendicular to the ab plane, 82° apart.", "Up to 10 eV, the mean ε₂, smoothed by 0.1 eV, has peaks of 2.0 at 4.2 eV, 6.3 at 6.7 eV and 6.0 at 8.5 eV."]}, "run_times": {"this_property": ["HSE06 single point with band energies (44 atoms, 4 k-points, bands at 7 k-points): 47 s on 32 vCPUs (AMD EPYC).", "r²SCAN+rVV10 single point with independent-particle optics (44 atoms, 18 k-points, 365 bands, k·p interpolation between the k-points): 70 s on 16 vCPUs (AMD EPYC).", "r²SCAN+rVV10 single point with independent-particle optics (44 atoms, 18 k-points, 1 k-point for the optics, 92 empty bands): 50 s on 16 vCPUs (AMD EPYC).", "Together these used 57 vCPU-minutes."]}}